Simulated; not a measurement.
{"formula": "C4H11N9O8", "space_group": "P-1", "property": "relaxed structure and formation energy", "method": {"name": "r²SCAN+rVV10", "program": "dft", "known_error": "On molecular and organic crystals with hydrogen in our tests, none with a Hubbard U, it put 14 formation energies 0.1 eV per atom below their measured enthalpies, and made volumes 5% too small, on average. Its competing phases and elements may have used any of our builds. Put on one zero, their energies agreed within 0.13 meV per atom in nine of ten, but about one magnetic run in fifty ended in another state."}, "notes": ["The hull is built from a list of measured and predicted phases of these elements, in the same method. Most of those were relaxed by a learned potential and then loosely by DFT, which in a few left the potential's cell as it was.", "The formation energy leaves out zero-point energy, which matters with so much hydrogen, and in our tests those of compounds rich in N–H bonds lay 0.06 to 0.19 eV per atom below their measured enthalpies.", "The cohesive energy is relative to free atoms, and not to free molecules.", "An organic compound can lie far above the hull and still keep, since its bonds change only over high barriers.", "The groups are judged by their atoms' distances, and leave out bonds to metals.", "A label such as C1 counts that element's sites, in the structure's order.", "The formation energy is relative to graphite, H₂ molecules, O₂ molecules and N₂ molecules.", "Our list of phases has no other structure of this formula, so none was compared.", "In a crystal of molecules, the gap in r²SCAN+rVV10 was typically 35 to 45% narrower than by G₀W₀ in our tests."], "values": {"formation_energy_eV_per_atom": -0.424, "energy_above_hull_meV_per_atom": 342, "cohesive_energy_eV_per_atom": 4.25, "band_gap_eV": 2.26, "gap_is_direct": false, "least_direct_gap_eV": 2.31, "density_g_per_cm3": 1.77, "volume_Å3_per_atom": 9.18, "magnetic_order": "none", "covalent_groups_of_non_metals_per_formula_unit": {"C4H3N9O4": 1, "H2O": 4}, "dimensions_of_bonding": 0, "is_polar": false, "nearest_neighbours_Å": {"H–O": 0.97, "H–N": 1.04, "O–N": 1.22, "C–N": 1.31}, "neighbours": {"C1 and C4": "3 N at 1.32 to 1.44 Å", "C2 and C3": "2 N at 1.31 to 1.35 Å and 1 C at 1.44 Å", "H1": "1 O at 0.97 Å, facing 1 O at 2.02 Å (O–H···O 173°)", "H2, H9, H10 and H11": "1 O at 0.97 to 0.98 Å, facing 1 O at 1.76 to 1.90 Å (O–H···O 162 to 178°)", "H3 and H5": "1 O at 0.98 Å, facing 1 O at 1.70 to 1.75 Å (O–H···O 172 to 173°)", "H4": "1 O at 0.97 Å, facing 1 N at 2.01 Å (O–H···N 159°)", "H6": "1 N at 1.08 Å, facing 1 O at 1.49 Å (N–H···O 174°)", "H7 and H8": "1 N at 1.04 to 1.06 Å, facing 1 O at 1.59 to 1.74 Å (N–H···O 159 to 167°)", "O1, O4, O5 and O8": "2 H at 0.97 to 0.98 Å (107 to 110° apart)", "O2, O3, O6 and O7": "1 N at 1.22 to 1.27 Å", "N1": "2 O at 1.22 Å (125° apart) and 1 C at 1.44 Å", "N2": "2 C at 1.33 and 1.34 Å (101° apart)", "N3, N6 and N7": "1 C at 1.31 to 1.35 Å and 1 N at 1.32 to 1.35 Å (C–N–N 102 to 116°)", "N4 and N8": "1 H at 1.04 to 1.06 Å, 1 N at 1.34 to 1.35 Å and 1 C at 1.34 to 1.35 Å (N–N–C 110 to 111°)", "N5": "1 H at 1.08 Å and 2 C at 1.35 Å (C–N–C 106°)", "N9": "2 O at 1.23 and 1.27 Å and 1 N at 1.32 Å"}, "lowest_mixture_of_other_formulas": [{"formula": "NH4HCO3", "space_group": "Pccn", "share_of_atoms": 0.573, "formation_energy_eV_per_atom": -0.965, "structure_is_from": "the Materials Project"}, {"formula": "C3H3O3N3", "space_group": "C2/c", "share_of_atoms": 0.229, "formation_energy_eV_per_atom": -0.711, "structure_is_from": "the Materials Project"}, {"formula": "N2", "space_group": "P4_2/mnm", "share_of_atoms": 0.167, "formation_energy_eV_per_atom": -0.047, "structure_is_from": "the Materials Project"}, {"formula": "CO2", "space_group": "Pa-3", "share_of_atoms": 0.031, "formation_energy_eV_per_atom": -1.384, "structure_is_from": "the Materials Project"}], "energy_above_that_mixture_meV_per_atom": 342}, "measured": ["Measured at 173 K: a = 6.333 Å, b = 8.536 Å, c = 12.685 Å, α = 108.64°, β = 101.78° and γ = 94.02° (Dippold et al., Dalton transactions, 2013; COD 7021773). The relaxed volume is 6.6% smaller. In the measured cell, the relaxed fractional coordinates put every atom but H within 0.15 Å of its measured place, and every H within 0.27 Å. A measured place of H is often rough, above all where it was found with X-rays, which hardly see H and put it too near the atom that it is bonded to.", "Measured: volume 9.83 Å³/atom (173 K, diffraction)."], "structure": {"cell": {"a": 6.146, "b": 8.436, "c": 12.527, "alpha": 109.05, "beta": 103.93, "gamma": 94.28}, "sites": [["C", "2i", 0.2232, 0.3616, 0.3065], ["C", "2i", 0.2426, 0.3109, 0.4582], ["C", "2i", 0.2574, 0.23, 0.5437], ["C", "2i", 0.2727, 0.031, 0.6172], ["H", "2i", 0.1753, 0.9579, 0.1174], ["H", "2i", 0.1194, 0.2698, 0.9229], ["H", "2i", 0.2186, 0.8197, 0.2428], ["H", "2i", 0.219, 0.7068, 0.3232], ["H", "2i", 0.229, 0.783, 0.0443], ["H", "2i", 0.2491, 0.9656, 0.433], ["H", "2i", 0.2551, 0.5733, 0.5627], ["H", "2i", 0.2801, 0.2148, 0.7888], ["H", "2i", 0.2832, 0.5353, 0.9165], ["H", "2i", 0.3182, 0.6724, 0.8584], ["H", "2i", 0.3864, 0.32, 0.9769], ["O", "2i", 0.1615, 0.8387, 0.1079], ["O", "2i", 0.2109, 0.1986, 0.1187], ["O", "2i", 0.2032, 0.4687, 0.1602], ["O", "2i", 0.243, 0.822, 0.3239], ["O", "2i", 0.2576, 0.3248, 0.9144], ["O", "2i", 0.2863, 0.6942, 0.7097], ["O", "2i", 0.3079, 0.963, 0.8104], ["O", "2i", 0.3342, 0.6566, 0.9334], ["N", "2i", 0.2112, 0.3414, 0.1862], ["N", "2i", 0.2299, 0.2319, 0.3457], ["N", "2i", 0.2304, 0.5137, 0.384], ["N", "2i", 0.242, 0.4791, 0.4817], ["N", "2i", 0.2581, 0.0609, 0.5165], ["N", "2i", 0.2736, 0.8706, 0.6153], ["N", "2i", 0.2693, 0.3071, 0.6549], ["N", "2i", 0.2789, 0.1817, 0.6998], ["N", "2i", 0.2909, 0.8485, 0.7166]], "relaxed_in": "r²SCAN+rVV10", "before_relaxation": {"source": "a measured one from the Crystallography Open Database", "space_group": "P-1", "cell": {"a": 6.333, "b": 8.536, "c": 12.685, "alpha": 108.64, "beta": 101.78, "gamma": 94.02}, "sites": [["C", "2i", 0.2262, 0.3693, 0.3142], ["C", "2i", 0.2449, 0.3152, 0.4624], ["C", "2i", 0.2578, 0.2324, 0.5468], ["C", "2i", 0.2701, 0.0322, 0.618], ["H", "2i", 0.137, 0.94, 0.105], ["H", "2i", 0.154, 0.288, 0.934], ["H", "2i", 0.217, 0.83, 0.2602], ["H", "2i", 0.224, 0.703, 0.305], ["H", "2i", 0.228, 0.795, 0.065], ["H", "2i", 0.244, 0.979, 0.444], ["H", "2i", 0.248, 0.556, 0.55], ["H", "2i", 0.28, 0.202, 0.79], ["H", "2i", 0.293, 0.556, 0.922], ["H", "2i", 0.316, 0.683, 0.8748], ["H", "2i", 0.379, 0.322, 0.97], ["O", "2i", 0.1551, 0.8459, 0.1105], ["O", "2i", 0.2047, 0.2103, 0.1279], ["O", "2i", 0.2056, 0.4785, 0.1698], ["O", "2i", 0.2419, 0.8297, 0.3276], ["O", "2i", 0.2654, 0.3214, 0.916], ["O", "2i", 0.2825, 0.6962, 0.7087], ["O", "2i", 0.3043, 0.961, 0.8059], ["O", "2i", 0.3318, 0.6591, 0.9349], ["N", "2i", 0.2109, 0.3511, 0.1958], ["N", "2i", 0.2321, 0.2388, 0.3524], ["N", "2i", 0.2332, 0.5178, 0.3896], ["N", "2i", 0.2453, 0.4807, 0.4861], ["N", "2i", 0.2565, 0.0641, 0.5186], ["N", "2i", 0.2691, 0.8717, 0.6145], ["N", "2i", 0.2702, 0.3066, 0.6552], ["N", "2i", 0.2779, 0.1786, 0.6994], ["N", "2i", 0.2865, 0.8478, 0.7139]]}}, "notes_on_the_results": {"notes": ["DFT reaches this structure both by itself and after a learned potential has taken the relaxation's first steps. No distortion of lower symmetry was looked for, except any that an order of spins or orbitals brings, so the crystal may be unstable against one.", "Its volume ends 7% smaller than in the measured structure from which it began. The calculation leaves out thermal and zero-point expansion.", "The strongest bonds, judged by their lengths, form separate C₄H₃O₄N₉ and H₂O groups, and the shortest contact between those is H–O at 1.49 Å. Between atoms other than H it is O–N at 2.57 Å.", "No moments survive from a start with parallel spins.", "The band gap is indirect, from the zone-boundary point k = (0, 0.5, 0) to the zone-boundary point k = (0.5, 0.5, −0.5). The least direct gap lies at the zone-boundary point k = (0, 0.5, 0). Here k is in the reciprocal axes of the conventional cell."]}, "run_times": {"relaxation_and_ground_state": ["The learned potential PET-MAD, first guess at the structure, which DFT may not use (64 atoms): 69 s on 4 vCPUs (AMD EPYC).", "r²SCAN+rVV10 single point, 2 runs (64 atoms, spin-polarised): 15 s (16 k-points) and 15 s (20 k-points) on 16 vCPUs (AMD EPYC).", "r²SCAN+rVV10 relaxation, 5 runs (64 atoms): from 11 s (20 k-points, 2 steps) to 62 s (16 k-points, 17 steps) on 16 vCPUs, summing to 2.7 min.", "r²SCAN+rVV10 single point with band energies, 2 runs (64 atoms, 20 k-points): 17 s (bands at 30 k-points) and 31 s (bands at 82 k-points) on 16 vCPUs.", "Together these used 69 vCPU-minutes."]}}